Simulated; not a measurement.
{"formula": "WS2", "space_group": "R3m", "property": "point defect", "of": {"defect": "interstitial H"}, "method": {"name": "HSE06 supercell at one k-point, with the atoms held where r²SCAN+rVV10 left them after a search in PBEsol, and corrected for its size", "program": "VASP 6.6.1, with our DFT code for the band gap and the permittivities, our DFT code for the step to the valence-band top, and pydefect 0.10.1 for the correction", "known_error": "This sort of defect wasn't checked systematically, but donors' levels deeper than 0.1 eV were 0.3 eV from measured ones on average, and anion vacancies' 0.5 eV. Any check of this hybrid's levels against measurement, here or in the notes, used r²SCAN's step from the supercell's highest filled level to the valence-band top. None was repeated with the hybrid's own step, which is used here. That step is calculated in our DFT code, and is taken to be the same in VASP."}, "notes": ["Charges from +1 to −1 were calculated, in a supercell of 48 atoms whose images lie 9.6 Å apart. There, at one mean-value k-point, away from Γ, VASP relaxed 14 defect structures with PBEsol, and then, with r²SCAN+rVV10, the best at each charge that the defect held. A relaxation stops, often at its first step in the second functional, once it is predicted to gain under 4 meV more in the first or 8 meV in the second, and that gain is counted. One that runs out of steps may have up to 50 meV left. The size correction (after Kumagai and Oba) uses a static permittivity of 5.5 to 13.4 by axis.", "Only its likeliest places were calculated, so a lower one may have been missed. Only the nearest neighbours are listed, so longer bonds may be left out.", "The remaining notes are on the crystal's structure and ground state.", "The gap in r²SCAN+rVV10 is typically 20 to 30% too narrow, by our tests.", "With spin–orbit coupling a gap in r²SCAN+rVV10 is usually too narrow, so it needn't be nearer the real one than the gap without."], "caution": "Some of these results are doubtful; see the notes after them.", "structure": {"cell": {"a": 3.172, "c": 18.714}, "sites": [["W", "3a", 0, 0, 0], ["S", "3a", 0, 0, 0.2499], ["S", "3a", 0, 0, 0.4168]], "relaxed_in": "r²SCAN+rVV10", "starting_structure": "a measured one from the Crystallography Open Database"}, "values": {"host_band_gap_eV": 1.61, "stable_charges": [1, 0, -1], "transition_levels": [{"charges": "+1/0", "above_valence_band_eV": 1.21, "below_conduction_band_eV": 0.4}, {"charges": "0/-1", "above_valence_band_eV": 1.36, "below_conduction_band_eV": 0.25}]}, "ground_state": {"method": "r²SCAN+rVV10", "program": "our DFT code", "energy_above_hull_meV_per_atom": 0, "magnetic_order": "none"}, "notes_on_the_results": {"notes": ["VASP then ran HSE06 on four of the defect's structures and on the perfect cell, with the atoms held. Those are the states that were stable in r²SCAN or might become so, and the hybrid hasn't tested any other charge. The valence-band top is the perfect cell's highest level, moved by HSE06's own step from its k-point to the true top, and the gap of 1.6 eV is HSE06's by our DFT code. These values leave out spin–orbit coupling, which narrows the ground state's gap by 0.13 eV. The step from the perfect cell's highest filled level to the valence-band top is 0.62 eV, by two HSE06 runs in our DFT code on r²SCAN+rVV10's structures: the perfect supercell at its one k-point, and the crystal's own cell on a k-mesh. Having only one k-point shifts that level, usually downwards through the exact exchange, and counting the step from it cancels that error.", "As the Fermi level rises through the gap, the defect's charge goes from +1 to 0, then −1. (+1/0) lies 1.21 eV above the valence-band top and 0.40 eV below the conduction-band bottom. (0/−1) lies 1.36 eV above the valence-band top and 0.25 eV below the conduction-band bottom.", "Counting from the valence-band top, the study from r²SCAN+rVV10's energies, in the same gap, has (+1/0) at 1.11 eV; (0/−1) at 1.29 eV.", "At a charge of +1, it has 3 W at 1.86 Å. At a charge of 0, with one unpaired electron and 67% of the atoms' spin on two W, it has 3 W at 1.90 Å. At a charge of −1, it has 3 S at 1.90 to 2.16 Å.", "The charge 0 is stable by only 0.08 eV, which is within this method's error, so it may not be stable at all."]}, "run_times": {"this_property": ["Our DFT code, r²SCAN single point, 2 runs (3 atoms): 2 s (196 k-points) and 3 s (722 k-points) on 4 vCPUs (AMD EPYC).", "Our DFT code, r²SCAN single point with band energies, 3 runs (3 atoms): from 3 s (196 k-points, bands at 37 k-points) to 4 s (196 k-points, bands at 151 k-points) on 4 vCPUs (AMD EPYC), summing to 10 s.", "Our DFT code, HSE06 single point with band energies (3 atoms, 432 k-points, bands at 2 k-points): 15 s on 16 vCPUs (AMD EPYC).", "Our DFT code, r²SCAN DFPT Γ-point phonons, permittivity and Born charges with their ground state (3 atoms, 338 k-points, further k-points of its own for the field's response): 11 s on 4 vCPUs (AMD EPYC).", "pydefect, finite-size charge corrections, 19 runs: 2 s each on 4 vCPUs (AMD EPYC), summing to 38 s.", "Our DFT code, HSE06 single point of the perfect supercell for the step to the valence-band top (48 atoms, 1 k-point): 11 s on 16 vCPUs (Intel Xeon).", "Our DFT code, HSE06 single point with band edges for the step to the valence-band top (3 atoms, 324 k-points): 8 s on 16 vCPUs (Intel Xeon).", "Its runs, timed or not, include those on the perfect crystal, and the semilocal search for the defect's structures."]}}